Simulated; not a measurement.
{"formula": "SrNpO4", "space_group": "C2/m", "property": "relaxed structure and formation energy", "method": {"name": "r²SCAN", "program": "dft", "known_error": "On compounds of Pa to Cm in our tests, with or without rVV10, it missed over 50 measured formation enthalpies by 0.07 to 0.08 eV per atom and 147 volumes by 2.2% on average."}, "notes": ["A learned potential took the relaxation's first steps, and DFT finished it. No distortion of lower symmetry was looked for, except any that an order of spins or orbitals brings, so the crystal may be unstable against one.", "The values with spin–orbit coupling rest on a further run, with no atom moved and the spins started along c. All the others leave it out. With Pa to Cm we haven't tested the coupling's effect on the formation energy against measurement, and it can differ much between functionals and between programs.", "The hull is built from a list of measured and predicted phases of these elements, in the same method. Most of those were relaxed by a learned potential and then loosely by DFT, which in a few left the potential's cell as it was.", "In our tests the cohesive energies of Th to Cm missed by up to 1 eV per atom.", "A label such as O1 counts that element's sites, in the structure's order.", "The formation energy is relative to fcc Sr (ferromagnetic in r²SCAN, unlike the real metal; the moments lower that metal by about 8 meV per Sr atom), α-Np and O₂ molecules.", "A partly filled 5f shell has several states in r²SCAN, and a calculation can end in one that is up to 0.1 eV per atom above the lowest, with another gap and another ranking of the magnetic orders. An order of the 5f electrons can distort a crystal far more here than it really does: in our tests it strained a cubic one by 3.5%.", "The moments on neptunium are the spins alone, without the orbital moment, which opposes the spin and is usually as large or larger. The real moments on neptunium, and their order, may be quite different, or they may vanish.", "Neptunium has no stable isotope, so this crystal is radioactive.", "With spin–orbit coupling a gap in r²SCAN is usually too narrow, so it needn't be nearer the real one than the gap without.", "r²SCAN can choose the wrong magnetic order, or give one to a crystal that really has none."], "caution": "Some of these results are doubtful; see the notes after them.", "values": {"formation_energy_eV_per_atom": -3.21, "energy_above_hull_meV_per_atom": 66, "cohesive_energy_eV_per_atom": 6.13, "band_gap_eV": 0.86, "gap_is_direct": false, "least_direct_gap_eV": 1.02, "density_g_per_cm3": 7.77, "volume_Å3_per_atom": 13.84, "magnetic_order": "ferromagnetic", "kind_of_order_is_decided_in_this_method": false, "net_moment_μB_per_formula_unit": 1.0, "formation_energy_with_spin_orbit_eV_per_atom": -3.246, "band_gap_with_spin_orbit_eV": 0.74, "dimensions_of_bonding": 3, "is_polar": false, "nearest_neighbours_Å": {"Np–O": 1.96, "Sr–O": 2.5}, "neighbours": {"Sr": "8 O (2 at 2.50 and 6 at 2.58 Å)", "Np": "8 O (2 at 1.96, 2 at 2.09 and 4 at 2.47 Å)", "O1": "3 Np (1 at 2.09 and 2 at 2.47 Å) and 1 Sr at 2.58 Å", "O2": "1 Np at 1.96 Å and 3 Sr (1 at 2.50 and 2 at 2.58 Å)"}, "shortest_distances_of_other_pairs_Å": {"Sr–Np": 3.7, "Sr–Sr": 3.83, "Np–Np": 3.83}, "lowest_mixture_of_other_formulas": [{"formula": "Sr5Np5O19", "space_group": "P1", "share_of_atoms": 0.967, "formation_energy_eV_per_atom": -3.315, "structure_is_by_analogy": true}, {"formula": "O2", "space_group": "C2/m", "share_of_atoms": 0.033, "formation_energy_eV_per_atom": -0.028, "structure_is_from": "the Materials Project"}], "energy_above_that_mixture_meV_per_atom": -4}, "structure": {"cell": {"a": 6.377, "b": 4.258, "c": 6.509, "beta": 109.95}, "sites": [["Sr", "2a", 0, 0, 0], ["Np", "2d", 0, 0.5, 0.5], ["O", "4i", 0.1539, 0, 0.4215], ["O", "4i", 0.4146, 0, 0.1816]], "relaxed_in": "r²SCAN", "before_relaxation": {"source": "a calculated one, made by putting other elements into a structure from the Materials Project or the Crystallography Open Database and relaxing it with the learned potential PET-OMat", "space_group": "R-3m", "cell": {"a": 3.956, "c": 18.491}, "sites": [["Sr", "3a", 0, 0, 0], ["Np", "3b", 0, 0, 0.5], ["O", "6c", 0, 0, 0.1419], ["O", "6c", 0, 0, 0.3936]]}}, "notes_on_the_results": {"notes": ["The crystal's relaxation began in space group R-3m with 6 atoms in the primitive cell, and didn't keep that symmetry.", "Through its 8 O, Sr shares edges with 6 Sr and 6 Np. Through its 8 O, Np shares edges with 6 Sr and 6 Np.", "The crystal lies 66 meV per atom above another structure of this formula, one built by analogy with a form of BaNpO₄, in space group Pbcm. That structure has a formation energy of −3.276 eV per atom and 14.7 Å³ per atom, and is listed with 24 atoms in its primitive cell. On its own mesh of k-points, that structure's gap is 1.6 eV in r²SCAN (a full calculation may find another magnetic order, and a gap that differs by about 1 eV).", "The magnetic order is undecided, since an order that lay near or below parallel spins in rougher runs has no final run on this structure.", "In rougher runs, whose k-points may differ, another magnetic order lies only 3.4 meV per Np above the one that is given, and has a gap in r²SCAN that is about 0.4 eV wider.", "The band gap is indirect, from a point near k = (0.52, 0, 0.12) to the zone-boundary point k = (1, 0, −0.5). Both edges of the gap belong to the majority spin. The least direct gap within one spin lies at a point near k = (0.71, 0, 0.25). r²SCAN puts the filled 5f levels of neptunium too high and the empty ones too low, so the real gap may be much wider than r²SCAN's, as it was by 1.5 to 2 eV in our tests of three dioxides. Here k is in the reciprocal axes of the conventional cell."]}, "run_times": {"relaxation_and_ground_state": ["r²SCAN single point, 13 runs: from 7 s (6 atoms, 196 k-points, light settings) to 94 s (12 atoms, 100 k-points, spin-polarised, light settings) on 4 vCPUs (Intel Xeon), summing to 9.2 min.", "r²SCAN single point, 13 runs (spin-polarised): from 15 s (12 atoms, 98 k-points, light settings) to 1.8 min (24 atoms, 64 k-points, light settings) on 16 vCPUs, summing to 8.2 min.", "r²SCAN relaxation (6 atoms, 256 k-points, spin-polarised, 6 steps): 66 s on 4 vCPUs (Intel Xeon).", "r²SCAN relaxation, 4 runs (spin-polarised): from 18 s (12 atoms, 120 k-points, 2 steps) to 2.0 min (24 atoms, 60 k-points, 8 steps) on 16 vCPUs (Intel Xeon), summing to 4.6 min.", "r²SCAN single point with band energies (6 atoms, 500 k-points, bands at 433 k-points, spin-polarised): 30 s on 16 vCPUs (Intel Xeon).", "r²SCAN single point with band energies, 2 runs (6 atoms, spin-polarised): 42 s (144 k-points, bands at 19 k-points) and 72 s (500 k-points, bands at 27 k-points) on 4 vCPUs (Intel Xeon).", "r²SCAN+SOC single point with band energies (6 atoms, 144 k-points, bands at 19 k-points): 1.8 min on 4 vCPUs (Intel Xeon).", "r²SCAN+SOC single point with band energies (6 atoms, 144 k-points, with a search for the band edges over many further k-points): 72 s on 16 vCPUs (Intel Xeon).", "Together these used 4.8 vCPU-hours."]}}